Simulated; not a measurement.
{"formula": "Pt2RhSe6", "space_group": "C2/m", "property": "plasma frequency and Fermi velocity", "method": {"name": "r²SCAN+rVV10", "program": "The DFT code and BoltzTraP2 26.3.1", "known_error": "In our tests on 28 metals, its plasma frequencies missed the measured ones by 13% in the median and were mostly too high, most of all in the magnets Fe and FeSn, at 1.7 and 2.6 times the measured."}, "notes": ["BoltzTraP2 interpolated the bands from 845 irreducible k-points. The sums over the Fermi surface are at 300 K, without spin–orbit coupling. The plasma frequency is Drude's, unscreened. All electrons are taken to have one mean free path λ, which isn't calculated. Correlations that make electrons heavier are left out."], "caution": "The crystal's structure or ground state is in some doubt; see the notes after the results.", "structure": {"cell": {"a": 11.959, "b": 3.717, "c": 8.178, "beta": 95.15}, "sites": [["Pt", "4i", 0.3333, 0, 0.6678], ["Rh", "2a", 0, 0, 0], ["Se", "4i", -0.0254, 0, 0.6967], ["Se", "4i", 0.3078, 0, 0.3573], ["Se", "4i", 0.3613, 0, 0.9757]], "relaxed_in": "r²SCAN+rVV10", "starting_structure": "a calculated one from the Alexandria database"}, "values": {"plasma_frequency_eV": 3.04, "rms_fermi_velocity_1e5_m_per_s": 5.99, "resistivity_times_mean_free_path_1e-16_ohm_m2": 33.9, "lowest_plasma_frequency_eV": 2.43, "highest_plasma_frequency_eV": 3.6, "resistivity_times_mean_free_path_along_best_axis_1e-16_ohm_m2": 23.8, "resistivity_times_mean_free_path_along_worst_axis_1e-16_ohm_m2": 54.3}, "ground_state": {"method": "r²SCAN+rVV10", "program": "dft", "energy_above_hull_meV_per_atom": 8, "magnetic_order": "none"}, "notes_on_the_results": {"notes": ["The plasma frequency is 3.60 eV along b, 2.98 at 18° from the normal to the ab plane and 2.43 at 18° from a, with a root mean square of 3.04. On their own k-mesh, these sums have 0.20 states per eV and atom at the Fermi level.", "The resistivity times λ is 23.8 × 10⁻¹⁶ Ω m² along b, 35.4 at 23° from the normal to the ab plane and 54.3 at 9° from [10−1], with a harmonic mean of 33.9.", "The remaining notes are on the crystal's structure and ground state.", "The crystal's relaxation moved far from the starting structure."]}, "run_times": {"this_property": ["r²SCAN+rVV10 single point with band energies, 5 runs (9 atoms, 288 k-points): from 12 s (bands at 124 k-points) to 25 s (bands at 845 k-points) on 16 vCPUs (AMD EPYC), summing to 91 s.", "BoltzTraP2, band interpolation and Boltzmann transport, 3 runs (9 atoms, 4 bands): from 4 s (124 irreducible k-points) to 6 s (845 irreducible k-points) on 4 vCPUs (AMD EPYC), summing to 15 s.", "Together these used 25 vCPU-minutes."]}}